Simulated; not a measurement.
{"series": "Responses to fields and strains: HfO2 with n Gd on cation sites, n Sc on cation sites and n anion vacancies, in a cell of 32 formula units, stress-free", "what_changes": "the number n", "about": "These values are gathered from the members' own records, and the series may have further members that aren't given here. A pair of members is compared in the methods that have both. The methods disagree on it if two put it in opposite orders, each by more than any stated margin, and it's otherwise too close to tell if one is within that margin. Signs are counted likewise. A percentage is null where the mean size is within the margin. Agreement between methods doesn't show that they're right.", "quantities": [{"quantity": "the polar phase's mean static permittivity", "methods_and_checks": ["DFT, for one domain at 0 K, from structures that the learned potential PET-MAD proposed. Each functional has its own relaxations. Against measurements, the static permittivity of stress-free cells in r²SCAN+rVV10 had errors of −31 to +145% (8 values) in HfO2 and its alloys and −11 to +27% (6 values) in ZrO2 and its alloys."], "members": [{"member": "n = 0 (Hf32O64)", "r²SCAN+rVV10": 20.9, "r²SCAN": 21.6, "PBEsol": 22.3, "LDA": 21.1, "HSE06": 20.8}, {"member": "n = 1 (Hf30GdScO63)", "r²SCAN+rVV10": 20.9, "r²SCAN": 21.5, "PBEsol": 22.2, "LDA": 21.0, "HSE06": 20.7}, {"member": "n = 2 (Hf28Gd2Sc2O62)", "r²SCAN+rVV10": 21.1, "r²SCAN": 21.8, "PBEsol": 22.5, "LDA": 21.5, "HSE06": 21.0}], "agreement": {"margin": 0.2, "all methods": {"on_each_member's_sign": {"disagree": 0}, "on_each_pair's_order": {"agree": 0, "disagree": 0}}, "r²SCAN against r²SCAN+rVV10": {"on_each_member's_sign": {"disagree": 0}, "on_each_pair's_order": {"agree": 0, "disagree": 0}, "mean_difference": 0.667, "mean_absolute_difference_as_percent_of_the_mean_size": 3.2, "mean_absolute_difference_in_changes_between_members_as_percent_of_their_mean_size": null}, "PBEsol against r²SCAN+rVV10": {"on_each_member's_sign": {"disagree": 0}, "on_each_pair's_order": {"agree": 0, "disagree": 0}, "mean_difference": 1.37, "mean_absolute_difference_as_percent_of_the_mean_size": 6.5, "mean_absolute_difference_in_changes_between_members_as_percent_of_their_mean_size": null}, "LDA against r²SCAN+rVV10": {"on_each_member's_sign": {"disagree": 0}, "on_each_pair's_order": {"agree": 0, "disagree": 0}, "mean_difference": 0.233, "mean_absolute_difference_as_percent_of_the_mean_size": 1.1, "mean_absolute_difference_in_changes_between_members_as_percent_of_their_mean_size": null}, "HSE06 against r²SCAN+rVV10": {"on_each_member's_sign": {"disagree": 0}, "on_each_pair's_order": {"agree": 0, "disagree": 0}, "mean_difference": -0.133, "mean_absolute_difference_as_percent_of_the_mean_size": 0.6, "mean_absolute_difference_in_changes_between_members_as_percent_of_their_mean_size": null}}}, {"quantity": "the polar phase's e33, in C/m²", "methods_and_checks": ["DFT, for one domain at 0 K, from structures that the learned potential PET-MAD proposed. Each functional has its own relaxations. Signs are for an axis along the polarisation, as counted from the fluorite structure. This quantity wasn't checked against measurements in HfO2 or ZrO2."], "members": [{"member": "n = 0 (Hf32O64)", "r²SCAN+rVV10": -1.4, "r²SCAN": -1.27, "PBEsol": -1.34, "LDA": -1.47, "HSE06": -1.3}, {"member": "n = 1 (Hf30GdScO63)", "r²SCAN+rVV10": -1.29, "r²SCAN": -1.17, "PBEsol": -1.23, "LDA": -1.37, "HSE06": -1.18}, {"member": "n = 2 (Hf28Gd2Sc2O62)", "r²SCAN": -1.04, "PBEsol": -1.08, "LDA": -1.22, "HSE06": -1.02}]}, {"quantity": "the polar phase's d33 with its plane clamped, in pm/V", "methods_and_checks": ["DFT, for one domain at 0 K, from structures that the learned potential PET-MAD proposed. Each functional has its own relaxations. Signs are for an axis along the polarisation, as counted from the fluorite structure. This quantity wasn't checked against measurements in HfO2 or ZrO2."], "members": [{"member": "n = 0 (Hf32O64)", "r²SCAN+rVV10": -3.42, "r²SCAN": -3.1, "PBEsol": -3.42, "LDA": -3.64, "HSE06": -3.11}, {"member": "n = 1 (Hf30GdScO63)", "r²SCAN+rVV10": -3.27, "r²SCAN": -2.94, "PBEsol": -3.25, "LDA": -3.48, "HSE06": -2.91}, {"member": "n = 2 (Hf28Gd2Sc2O62)", "r²SCAN": -2.68, "PBEsol": -2.91, "LDA": -3.12, "HSE06": -2.59}]}, {"quantity": "the tetragonal phase's mean static permittivity", "methods_and_checks": ["DFT, for one domain at 0 K, from structures that the learned potential PET-MAD proposed. Each functional has its own relaxations. Against measurements, the static permittivity of stress-free cells in r²SCAN+rVV10 had errors of −31 to +145% (8 values) in HfO2 and its alloys and −11 to +27% (6 values) in ZrO2 and its alloys."], "members": [{"member": "n = 0 (Hf32O64)", "r²SCAN+rVV10": 79.6, "r²SCAN": 122.1, "PBEsol": 85.4, "LDA": 56.2, "HSE06": 81.3}, {"member": "n = 1 (Hf30GdScO63)", "note": "In every method the tetragonal cell has distorted with the cell's own period, and only 42 to 61% of the Hf and Zr that could have eight bonds keep them. That can halve its permittivity.", "r²SCAN+rVV10": 36.7, "r²SCAN": 34.0, "PBEsol": 35.8, "LDA": 36.2, "HSE06": 31.8}, {"member": "n = 2 (Hf28Gd2Sc2O62)", "note": "In every method the tetragonal cell has distorted with the cell's own period, and only 38% of the Hf and Zr that could have eight bonds keep them. That can halve its permittivity.", "r²SCAN+rVV10": 25.5, "r²SCAN": 26.4, "PBEsol": 27.0, "LDA": 25.2, "HSE06": 25.1}], "agreement": {"margin": 0.6, "all methods": {"on_each_member's_sign": {"disagree": 0}, "on_each_pair's_order": {"disagree": 0}}, "r²SCAN against r²SCAN+rVV10": {"on_each_member's_sign": {"disagree": 0}, "on_each_pair's_order": {"disagree": 0}, "mean_difference": 13.6, "mean_absolute_difference_as_percent_of_the_mean_size": 32.5, "mean_absolute_difference_in_changes_between_members_as_percent_of_their_mean_size": 83.5}, "PBEsol against r²SCAN+rVV10": {"on_each_member's_sign": {"disagree": 0}, "on_each_pair's_order": {"disagree": 0}, "mean_difference": 2.13, "mean_absolute_difference_as_percent_of_the_mean_size": 5.8, "mean_absolute_difference_in_changes_between_members_as_percent_of_their_mean_size": 12.4}, "LDA against r²SCAN+rVV10": {"on_each_member's_sign": {"disagree": 0}, "on_each_pair's_order": {"disagree": 0}, "mean_difference": -8.07, "mean_absolute_difference_as_percent_of_the_mean_size": 17.1, "mean_absolute_difference_in_changes_between_members_as_percent_of_their_mean_size": 42.7}, "HSE06 against r²SCAN+rVV10": {"on_each_member's_sign": {"disagree": 0}, "on_each_pair's_order": {"disagree": 0}, "mean_difference": -1.2, "mean_absolute_difference_as_percent_of_the_mean_size": 4.9, "mean_absolute_difference_in_changes_between_members_as_percent_of_their_mean_size": 12.2}}}, {"quantity": "the monoclinic phase's mean static permittivity", "methods_and_checks": ["DFT, for one domain at 0 K, from structures that the learned potential PET-MAD proposed. Each functional has its own relaxations. Against measurements, the static permittivity of stress-free cells in r²SCAN+rVV10 had errors of −31 to +145% (8 values) in HfO2 and its alloys and −11 to +27% (6 values) in ZrO2 and its alloys."], "members": [{"member": "n = 0 (Hf32O64)", "r²SCAN+rVV10": 17.3, "r²SCAN": 17.6, "PBEsol": 18.2, "LDA": 17.5, "HSE06": 17.0}, {"member": "n = 1 (Hf30GdScO63)", "r²SCAN+rVV10": 17.1, "r²SCAN": 17.5, "PBEsol": 18.1, "LDA": 17.3, "HSE06": 16.9}, {"member": "n = 2 (Hf28Gd2Sc2O62)", "r²SCAN+rVV10": 17.2, "r²SCAN": 17.5, "PBEsol": 18.0, "LDA": 17.2, "HSE06": 16.8}], "agreement": {"margin": 0.2, "all methods": {"on_each_member's_sign": {"disagree": 0}, "on_each_pair's_order": {"agree": 0, "disagree": 0}}, "r²SCAN against r²SCAN+rVV10": {"on_each_member's_sign": {"disagree": 0}, "on_each_pair's_order": {"agree": 0, "disagree": 0}, "mean_difference": 0.333, "mean_absolute_difference_as_percent_of_the_mean_size": 1.9, "mean_absolute_difference_in_changes_between_members_as_percent_of_their_mean_size": null}, "PBEsol against r²SCAN+rVV10": {"on_each_member's_sign": {"disagree": 0}, "on_each_pair's_order": {"agree": 0, "disagree": 0}, "mean_difference": 0.9, "mean_absolute_difference_as_percent_of_the_mean_size": 5.2, "mean_absolute_difference_in_changes_between_members_as_percent_of_their_mean_size": null}, "LDA against r²SCAN+rVV10": {"on_each_member's_sign": {"disagree": 0}, "on_each_pair's_order": {"agree": 0, "disagree": 0}, "mean_difference": 0.133, "mean_absolute_difference_as_percent_of_the_mean_size": 0.8, "mean_absolute_difference_in_changes_between_members_as_percent_of_their_mean_size": null}, "HSE06 against r²SCAN+rVV10": {"on_each_member's_sign": {"disagree": 0}, "on_each_pair's_order": {"agree": 0, "disagree": 0}, "mean_difference": -0.3, "mean_absolute_difference_as_percent_of_the_mean_size": 1.7, "mean_absolute_difference_in_changes_between_members_as_percent_of_their_mean_size": null}}}]}